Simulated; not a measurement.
{"formula": "TmWO4Br", "space_group": "P-1", "property": "electric field gradients and quadrupole couplings", "method": {"name": "r²SCAN", "program": "our DFT code", "known_error": "In our tests on 74 crystals, 83 quadrupole couplings of various elements lay typically 10% from the measured ones, and within 25% four times in five, though small ones can be far off."}, "notes": ["The gradients are for atoms at rest. Vzz is the tensor's principal value of largest size. A coupling is the size of eQVzz/h, for the isotope's tabulated quadrupole moment Q (Stone, IAEA, INDC(NDS)-0833, 2021). A site's number counts its element's sites in the structure's order.", "Spin–orbit coupling is left out, which can move the gradients at and beside W. In our tests it moved some heavy elements' by next to nothing, and Bi's in Bi₂Se₃ by over half.", "We haven't compared a gradient at W1 and W2 with measurement, so the known error doesn't cover it.", "Any hyperfine field from the 4f moments of Tm is left out.", "The remaining notes are on the crystal's structure and ground state.", "Tm is calculated as trivalent, with its 4f electrons held in the core, so their moment and levels are left out. Its PAW file is pslibrary's, regenerated with an added f projector that was set by agreement with VASP.", "Tm's empty 4f level may really lie below the conduction band, and narrow the gap.", "The gap in r²SCAN is usually too narrow, unless a real 4f level lies inside it.", "The ground state's values with spin–orbit coupling are our DFT code's without it, plus the changes that VASP finds in r²SCAN, since our DFT code can't add it with our PAW files that hold 4f electrons in the core."], "caution": "Some of these results are doubtful; see the notes after them.", "values": {"sites": {"Tm1": {"Vzz_1e21_V_per_m2": null}, "Tm2": {"Vzz_1e21_V_per_m2": null}, "W1": {"Vzz_1e21_V_per_m2": 10.3, "asymmetry": 0.68}, "W2": {"Vzz_1e21_V_per_m2": -15.7, "asymmetry": 0.33}, "O1": {"Vzz_1e21_V_per_m2": -3.74, "asymmetry": 0.86, "isotope": "17O", "quadrupole_coupling_size_MHz": 2.31, "highest_NQR_line_MHz": 0.626}, "O2": {"Vzz_1e21_V_per_m2": -2.9, "asymmetry": 0.67, "isotope": "17O", "quadrupole_coupling_size_MHz": 1.8, "highest_NQR_line_MHz": 0.502}, "O3": {"Vzz_1e21_V_per_m2": 2.13, "asymmetry": 0.62, "isotope": "17O", "quadrupole_coupling_size_MHz": 1.32, "highest_NQR_line_MHz": 0.372}, "O4": {"Vzz_1e21_V_per_m2": 3.57, "asymmetry": 0.63, "isotope": "17O", "quadrupole_coupling_size_MHz": 2.21, "highest_NQR_line_MHz": 0.622}, "O5": {"Vzz_1e21_V_per_m2": 2.89, "asymmetry": 0.54, "isotope": "17O", "quadrupole_coupling_size_MHz": 1.79, "highest_NQR_line_MHz": 0.511}, "O6": {"Vzz_1e21_V_per_m2": 2.66, "asymmetry": 0.62, "isotope": "17O", "quadrupole_coupling_size_MHz": 1.65, "highest_NQR_line_MHz": 0.464}, "O7": {"Vzz_1e21_V_per_m2": 2.25, "asymmetry": 0.59, "isotope": "17O", "quadrupole_coupling_size_MHz": 1.39, "highest_NQR_line_MHz": 0.394}, "O8": {"Vzz_1e21_V_per_m2": 2.64, "asymmetry": 0.78, "isotope": "17O", "quadrupole_coupling_size_MHz": 1.63, "highest_NQR_line_MHz": 0.448}, "Br1": {"Vzz_1e21_V_per_m2": 8.67, "asymmetry": 0.31, "Vzz_axis": "at 36° to its shortest bond (to Tm)", "isotope": "79Br", "quadrupole_coupling_size_MHz": 64.7, "highest_NQR_line_MHz": 32.9}, "Br2": {"Vzz_1e21_V_per_m2": 12.9, "asymmetry": 0.2, "Vzz_axis": "at 17° to its shortest bond (to Tm)", "isotope": "79Br", "quadrupole_coupling_size_MHz": 96.1, "highest_NQR_line_MHz": 48.3}}}, "structure": {"cell": {"a": 6.906, "b": 7.16, "c": 10.757, "alpha": 102.12, "beta": 108.46, "gamma": 95.4}, "sites": [["Tm", "2i", 0.1238, 0.3341, 0.2353], ["Tm", "2i", 0.1701, 0.0971, 0.7315], ["W", "2i", 0.2233, 0.817, 0.1331], ["W", "2i", 0.2675, 0.5831, 0.6254], ["O", "2i", 0.09, 0.0092, 0.1869], ["O", "2i", 0.1535, 0.6241, 0.1986], ["O", "2i", 0.1487, 0.7373, 0.9557], ["O", "2i", 0.1579, 0.7776, 0.7049], ["O", "2i", 0.1599, 0.4992, 0.4456], ["O", "2i", 0.23, 0.3882, 0.697], ["O", "2i", 0.464, 0.3479, 0.333], ["O", "2i", 0.506, 0.1064, 0.7967], ["Br", "2i", 0.2348, 0.9844, 0.4788], ["Br", "2i", 0.313, 0.2759, 0.016]], "relaxed_in": "r²SCAN", "starting_structure": "a calculated one from the Materials Project"}, "ground_state": {"method": "r²SCAN", "program": "our DFT code", "energy_above_hull_meV_per_atom": 0, "magnetic_order_without_4f_moments": "none"}, "notes_on_the_results": {"notes": ["In 10²¹ V/m², Vzz comes out as −16.8 (asymmetry 0.92) at Tm1 and −17.7 (asymmetry 0.79) at Tm2. That isn't given as a value, since the 4f electrons are frozen as a round shell, which leaves out their own gradient.", "By Löwdin's projections, Br1's p orbital along the axis of Vzz holds 1.76 electrons, and the two across it 1.85 each on average; Br2's p orbital along the axis of Vzz holds 1.74 electrons, and the two across it 1.88 each on average. These counts move charge from anions to cations, so they compare only between sites with like neighbours, and to about 0.03 electron. In our tests an imbalance of under 0.2 electron followed the gradient poorly.", "Where the asymmetry is near 1, Vzz's sign and axis say little."]}, "run_times": {"this_property": ["Our DFT code, r²SCAN single point with electric field gradients (28 atoms, 84 k-points): 23 s on 16 vCPUs (AMD EPYC).", "Our DFT code, r²SCAN single point (28 atoms, 84 k-points): 30 s on 16 vCPUs (AMD EPYC).", "Together these used 14 vCPU-minutes."]}}